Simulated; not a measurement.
{"formula": "Mg2Rh3P", "space_group": "R-3m", "property": "electric field gradients and quadrupole couplings", "method": {"name": "r²SCAN", "program": "dft", "known_error": "In our tests on 74 crystals, 83 quadrupole couplings of various elements lay typically 10% from the measured ones, and within 25% four times in five, though small ones can be far off."}, "notes": ["The gradients are for atoms at rest. Vzz is the tensor's principal value of largest size. A coupling is the size of eQVzz/h, for the isotope's tabulated quadrupole moment Q (Stone, IAEA, INDC(NDS)-0833, 2021)."], "caution": "Some of these results are doubtful; see the notes after them.", "structure": {"cell": {"a": 5.375, "c": 10.75}, "sites": [["Mg", "6c", 0, 0, 0.3736], ["Rh", "9d", 0.5, 0, 0.5], ["P", "3a", 0, 0, 0]], "relaxed_in": "r²SCAN", "starting_structure": "a calculated one from the Alexandria database"}, "values": {"sites": {"Mg": {"Vzz_1e21_V_per_m2": -1.05, "asymmetry": 0.0, "Vzz_axis": "along c (towards a neighbouring Mg)", "isotope": "25Mg", "quadrupole_coupling_size_MHz": 5.05, "highest_NQR_line_MHz": 1.52}, "Rh": {"Vzz_1e21_V_per_m2": -8.14, "asymmetry": 0.39}, "P": {"Vzz_1e21_V_per_m2": -4.62, "asymmetry": 0.0}}}, "ground_state": {"method": "r²SCAN", "program": "dft", "energy_above_hull_meV_per_atom": 47, "magnetic_order": "none"}, "notes_on_the_results": {"notes": ["At Rh and P, a coarser mesh of k-points may change the gradient by up to a quarter, or by 0.04 × 10²¹ V/m² where it is small."]}, "run_times": {"this_property": ["r²SCAN single point with electric field gradients (6 atoms, 17×17×17 k-mesh): 10 s on 16 vCPUs (AMD EPYC).", "r²SCAN single point with electric field gradients (6 atoms, 2,160 k-points): 17 s on 4 vCPUs (AMD EPYC).", "Together these used 3.8 vCPU-minutes."]}}